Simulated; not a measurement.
{"formula": "NiCu2Sn4", "space_group": "C2/m", "property": "relaxed structure and formation energy", "method": {"name": "r²SCAN", "program": "dft", "known_error": "On alloys and other crystals with few anions or none in our tests, it missed measured formation enthalpies by 0.05 eV per atom and volumes by 1.5% on average. Its competing phases and elements may have used any of our builds. Put on one zero, their energies agreed within 0.13 meV per atom in nine of ten, but about one magnetic run in fifty ended in another state."}, "notes": ["A learned potential took the relaxation's first steps, and DFT finished it. No distortion of lower symmetry was looked for, except any that an order of spins or orbitals brings, so the crystal may be unstable against one.", "The values with spin–orbit coupling rest on a further run, with no atom moved. All the others leave it out.", "The hull is built from a list of measured and predicted phases of these elements, in the same method. Most of those were relaxed by a learned potential and then loosely by DFT, which in a few left the potential's cell as it was.", "In our tests the cohesive energies of 22 transition metals missed by 0.4 eV per atom on average, and a compound carries its elements' errors in proportion.", "The states at the Fermi level are averaged over about 0.1 eV.", "A label such as Sn1 counts that element's sites, in the structure's order.", "The formation energy is relative to ferromagnetic fcc Ni, fcc Cu and grey Sn.", "Our list of phases has no other structure of this formula, so none was compared.", "r²SCAN puts grey tin, the reference for Sn, about 0.1 eV per atom too far below white tin, the metal (against the real difference in Mehl et al., arXiv:2010.07168). So a metal's formation energy can be about 0.1 eV too high for each Sn atom, as our fit to measured intermetallics also finds, with a wide scatter. That changes its energy above the hull only where elemental Sn is a competing phase."], "values": {"formation_energy_eV_per_atom": -0.016, "energy_above_hull_meV_per_atom": 52, "cohesive_energy_eV_per_atom": 3.66, "band_gap_eV": 0.0, "states_at_fermi_level_per_eV_per_atom": 0.33, "unenhanced_sommerfeld_coefficient_mJ_per_K2_per_mol_of_atoms": 0.77, "density_g_per_cm3": 8.28, "volume_Å3_per_atom": 18.92, "magnetic_order": "none", "formation_energy_with_spin_orbit_eV_per_atom": -0.013, "band_gap_with_spin_orbit_eV": 0.0, "states_at_fermi_level_with_spin_orbit_per_eV_per_atom": 0.33, "dimensions_of_bonding": 3, "is_polar": false, "nearest_neighbours_Å": {"Ni–Sn": 2.54, "Cu–Cu": 2.63}, "neighbours": {"Ni": "6 Sn (2 at 2.54 and 4 at 2.61 Å) and 2 Cu at 2.82 Å", "Cu": "2 Cu at 2.63 Å, 7 Sn at 2.73 to 2.90 Å and 1 Ni at 2.82 Å", "Sn1": "1 Ni at 2.54 Å, 4 Cu (1 at 2.73, 1 at 2.75 and 2 at 2.79 Å) and 2 Sn at 3.12 Å", "Sn2": "2 Ni at 2.61 Å, 3 Cu (2 at 2.78 and 1 at 2.90 Å) and 2 Sn at 2.94 and 3.18 Å"}, "lowest_mixture_of_other_formulas": [{"formula": "Ni4Cu3Sn6", "space_group": "Cm", "share_of_atoms": 0.464, "formation_energy_eV_per_atom": -0.147, "structure_is_from": "our own calculations"}, {"formula": "Sn", "share_of_atoms": 0.357}, {"formula": "Cu", "share_of_atoms": 0.179}], "energy_above_that_mixture_meV_per_atom": 52}, "structure": {"cell": {"a": 12.363, "b": 4.137, "c": 5.373, "beta": 105.42}, "sites": [["Ni", "2a", 0, 0, 0], ["Cu", "4i", 0.2154, 0, 0.3483], ["Sn", "4i", 0.1711, 0, 0.8229], ["Sn", "4i", 0.4384, 0, 0.6994]], "relaxed_in": "r²SCAN", "before_relaxation": {"source": "a calculated one from the Alexandria database", "space_group": "C2/m", "cell": {"a": 12.512, "b": 4.187, "c": 5.443, "beta": 105.87}, "sites": [["Ni", "2a", 0, 0, 0], ["Cu", "4i", 0.2156, 0, 0.3469], ["Sn", "4i", 0.17, 0, 0.8211], ["Sn", "4i", 0.4378, 0, 0.699]]}}, "notes_on_the_results": {"notes": ["The relaxed crystal is itself among the listed phases, one from Alexandria.", "No lower state came from starting with parallel or opposed spins."]}, "run_times": {"relaxation_and_ground_state": ["The learned potential PET-OMat, first guess at the structure, which DFT may not use (7 atoms): 13 s on 4 vCPUs (AMD EPYC).", "r²SCAN single point, 6 runs (7 atoms): from 11 s (288 k-points, light settings) to 22 s (240 k-points, spin-polarised, light settings) on 4 vCPUs (AMD EPYC), summing to 1.7 min.", "r²SCAN single point, 5 runs: from 8 s (7 atoms, 720 k-points) to 24 s (14 atoms, 144 k-points, spin-polarised, light settings) on 16 vCPUs (AMD EPYC), summing to 81 s.", "r²SCAN relaxation, 2 runs (7 atoms): 12 s (315 k-points, 6 steps) and 18 s (720 k-points, 5 steps) on 16 vCPUs (AMD EPYC).", "r²SCAN single point with band energies (7 atoms, 360 k-points, bands at 501 k-points): 13 s on 16 vCPUs (AMD EPYC).", "r²SCAN single point with density of states (7 atoms, 162 k-points, 1,296-point k-mesh for the density of states): 11 s on 16 vCPUs (AMD EPYC).", "r²SCAN+SOC single point with density of states (7 atoms, 162 k-points, 1,296-point k-mesh for the density of states): 33 s on 16 vCPUs (AMD EPYC).", "Together these used 52 vCPU-minutes."]}}